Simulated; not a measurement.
{"formula": "YCuOSe", "space_group": "P4/nmm", "property": "self-trapping of a carrier as a small polaron", "of": {"carrier": "electron"}, "method": {"name": "r²SCAN supercell at one k-point, searched from several distortions in PBEsol, with the carrier's self-interaction avoided by taking its energy from an orbital of the distorted, neutral cell and its forces from a run with a twentieth of it", "program": "VASP 6.6.1, with our DFT code for the permittivities", "known_error": "In 34 cases in oxides and halides, of which only three were free holes, it agreed with measurement on whether a carrier traps itself."}, "notes": ["A starting distortion around a single atom was calculated for Y and Cu, and for no other element.", "The remaining notes are on the crystal's structure and ground state.", "r²SCAN puts Cu's and Ag's filled d levels too high, so such a compound's gap is typically 0.6 to 1.1 eV too narrow, and can close."], "values": {"trapping_energy_eV": 0.0}, "structure": {"origin_choice": 2, "cell": {"a": 3.872, "c": 8.737}, "sites": [["Y", "2c", 0.25, 0.25, 0.3723], ["Cu", "2a", 0.75, 0.25, 0], ["O", "2b", 0.75, 0.25, 0.5], ["Se", "2c", 0.25, 0.25, 0.8185]], "relaxed_in": "r²SCAN", "starting_structure": "a calculated one from the Materials Cloud three-dimensional crystals database, as copied in the data set Massive Atomic Diversity"}, "ground_state": {"method": "r²SCAN", "program": "our DFT code", "energy_above_hull_meV_per_atom": 13, "magnetic_order": "none"}, "notes_on_the_results": {"notes": ["The supercell has 64 atoms, and its images lie 11.0 Å apart. In that cell, at one mean-value k-point, away from Γ, VASP relaxed three starting distortions with PBEsol, in which none bound the electron, and then the likeliest of them with r²SCAN. In r²SCAN, at that k-point, the undistorted cell's lowest empty orbital is 43% on Se, 38% on Y and 16% on Cu, counting only what lies within spheres about the atoms, which would miss much of it if it is s-like.", "No self-trapped electron was found. From the likeliest starting structure it spread too far to count as localised in both functionals, even when the forces that it exerts on the atoms were artificially increased. So the trapping energy is given as 0. A large polaron, wider than the cell, isn't ruled out."]}, "run_times": {"this_property": ["Our DFT code, r²SCAN single point (8 atoms, 72 k-points): 7 s on 4 vCPUs (AMD EPYC).", "Our DFT code, r²SCAN DFPT Γ-point phonons, permittivity and Born charges with their ground state (8 atoms, 100 k-points, further k-points of its own for the field's response): 24 s on 16 vCPUs (AMD EPYC)."]}}